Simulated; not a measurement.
{"formula": "LaNiSb", "space_group": "P-6m2", "property": "Bader charges", "method": {"name": "r²SCAN, with Bader's analysis of the density", "program": "our DFT code", "known_error": "In our tests on over 100 crystals, our DFT code's and VASP's mean charges of an element differed by 0.01 e in the median, and by about 0.3 e at most, in perchlorates, where our DFT code's match a calculation with all the electrons."}, "notes": ["A Bader charge is not an oxidation state: in a salt it's usually smaller, and in an alloy it also counts how the atoms share the space.", "Our own script averages the atoms' charges, and gives any maximum of the density on a bond between two like atoms of a non-metal or metalloid to those atoms.", "Electrons between the atoms, as in an electride, count as an atom's unless the density has a maximum there.", "The values leave out spin–orbit coupling."], "caution": "The crystal's structure or ground state is in some doubt; see the notes after the results.", "values": {"mean_charges_e": {"La": 1.54, "Ni": -0.58, "Sb": -0.97}, "mean_basin_volumes_Å3": {"La": 22.9, "Ni": 19.1, "Sb": 29.7}}, "structure": {"cell": {"a": 4.386, "c": 4.303}, "sites": [["La", "1a", 0, 0, 0], ["Ni", "1d", "1/3", "2/3", 0.5], ["Sb", "1f", "2/3", "1/3", 0.5]], "relaxed_in": "r²SCAN", "starting_structure": "a guess, made by putting other elements into another crystal's structure, and relaxing or resizing it with learned potentials"}, "ground_state": {"method": "r²SCAN", "program": "our DFT code", "energy_above_hull_meV_per_atom": 69, "magnetic_order": "none"}, "notes_on_the_results": {"notes": ["The remaining notes are on the crystal's structure and ground state.", "Another structure of this formula, one from the Materials Project in space group P6_3/mmc, lies 15 meV per atom below the crystal."]}, "run_times": {"this_property": ["Our DFT code, r²SCAN single point with Bader charges (3 atoms, 3,600 k-points): 41 s on 4 vCPUs (Intel Xeon)."]}}